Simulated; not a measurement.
{"formula": "SrRhCuSb2", "space_group": "P4/nmm", "property": "plasma frequency and Fermi velocity", "method": {"name": "r²SCAN", "program": "The DFT code and BoltzTraP2 26.3.1", "known_error": "In our tests on 28 metals, its plasma frequencies missed the measured ones by 13% in the median and were mostly too high, most of all in the magnets Fe and FeSn, at 1.7 and 2.6 times the measured."}, "notes": ["BoltzTraP2 interpolated the bands from 3969 irreducible k-points. The sums over the Fermi surface are at 300 K, without spin–orbit coupling. The plasma frequency is Drude's, unscreened. All electrons are taken to have one mean free path λ, which isn't calculated. Correlations that make electrons heavier are left out."], "structure": {"origin_choice": 2, "cell": {"a": 4.633, "c": 10.402}, "sites": [["Sr", "2c", 0.25, 0.25, 0.2433], ["Rh", "2a", 0.75, 0.25, 0], ["Cu", "2c", 0.25, 0.25, 0.6283], ["Sb", "2b", 0.75, 0.25, 0.5], ["Sb", "2c", 0.25, 0.25, 0.8767]], "relaxed_in": "r²SCAN", "starting_structure": "a calculated one from the Open Quantum Materials Database"}, "values": {"plasma_frequency_eV": 3.84, "rms_fermi_velocity_1e5_m_per_s": 4.69, "resistivity_times_mean_free_path_1e-16_ohm_m2": 17.5, "lowest_plasma_frequency_eV": 1.56, "highest_plasma_frequency_eV": 4.57, "resistivity_times_mean_free_path_along_best_axis_1e-16_ohm_m2": 12.5, "resistivity_times_mean_free_path_along_worst_axis_1e-16_ohm_m2": 81.8}, "ground_state": {"method": "r²SCAN", "program": "dft", "energy_above_hull_meV_per_atom": 106, "magnetic_order": "none"}, "notes_on_the_results": {"notes": ["The plasma frequency is 4.57 eV in the ab plane and 1.56 along c, with a root mean square of 3.84. On their own k-mesh, these sums have 0.57 states per eV and atom at the Fermi level.", "The resistivity times λ is 12.5 × 10⁻¹⁶ Ω m² in the ab plane and 81.8 along c, with a harmonic mean of 17.5."]}, "run_times": {"this_property": ["r²SCAN single point with band energies (10 atoms, 196 k-points, bands at 40 k-points): 30 s on 4 vCPUs (Intel Xeon).", "r²SCAN single point with band energies, 14 runs (10 atoms, 196 k-points): from 6 s (bands at 228 k-points) to 53 s (bands at 992 k-points) on 16 vCPUs, summing to 7.5 min.", "BoltzTraP2, band interpolation and Boltzmann transport, 5 runs (10 atoms): from 6 s (6 bands, 105 irreducible k-points) to 18 s (6 bands, 1,470 irreducible k-points) on 4 vCPUs (Intel Xeon), summing to 47 s.", "BoltzTraP2, band interpolation and Boltzmann transport (10 atoms, 6 bands, 3,969 irreducible k-points): 77 s on 32 vCPUs (AMD EPYC).", "Together these used 2.8 vCPU-hours."]}}